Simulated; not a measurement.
{"material": "amorphous SiO₂/largely crystalline HfO₂ with an oxide layer of 50% Dy and 50% Ra", "family": "dipole layers between amorphous silica and largely crystalline hafnia", "design": {"dopant": "Dy", "codopant": "Ra", "share": 50}, "added_cations_1e14_per_cm2": {"Dy": 3.63, "Ra": 3.63}, "method": "Learned potentials made this structure. NEP89 quenched the two films, and PET-MAD relaxed them, and then, with every mass set to 25 u, melted the middle of the stack at 5000 K, held it at 3200 K for 4.5 ps, cooled it to 1400 K in 9 ps and then to 100 K, and relaxed it. r²SCAN in our DFT code at 500 eV (PAW, Γ point, dipole correction) then relaxed it for up to 12 steps, towards 0.12 eV/Å. Atoms tagged 0 stayed where the potentials put them, and those tagged 2 moved as one body. The undoped stacks' and crystalline oxides' values were calculated beforehand in our DFT code, with the same PAW files. A threshold shift is the vacuum step of a blank, which is the same stack with a layer of HfO₂, less this stack's. The learned potential is poor for open 4f shells, so it melted Y in place of Dy, and only the DFT relaxation tells the two apart. There Dy is trivalent, with its 4f electrons held in the core, so their levels are left out of the gap.", "check_against_measurements": "This method missed its check: for six elements, differences between mean shifts were 0.32 V off, where 0.25 was allowed and predicting no change gives 0.44. That supports a large change's direction, and not its size. The other quantities are unchecked. Measured with Dy alone, in other stacks: about −0.25 V from a 1 nm cap, of which an unknown share reached the interface (Van Elshocht et al., Journal of Vacuum Science and Technology B 27, 209, 2009). No measured shift was compared for Ra.", "limits": "There is no silicon channel, gate metal or fixed charge, and the layer was put at the interface by hand. The potentials have no explicit long-range electrostatics. PET-MAD's energies favour large dipoles more than r²SCAN's do, so it probably exaggerates differences between layers. The slab's free faces can set its gap. The melt's height is fixed by an assumed volume for each oxide, which the added thickness mostly repeats.", "note": "This is one small glass. Its step scatters from glass to glass by 0.6 to 1.2 V, depending on the layer, so only the mean of many is a prediction. A state's shares are as our DFT code divides it among the atoms, and another division would give other shares.", "caution": "Some of these results are doubtful; see the notes after them.", "zero_of_the_shifts": "The blank only adds HfO₂ to HfO₂, which should shift nothing, yet its vacuum step lies 0.26 ± 0.05 V from that of the stack with no layer, for an unknown cause. So the zero of these shifts is unsure by about that much, and those from the blank were mostly more negative than the measured ones.", "threshold_shift_of_all_cells_V": {"mean": -0.805, "standard_error": 0.084, "cells": 126, "mean_from_the_stack_with_no_layer": -0.534}, "r2SCAN": {"vacuum_step_hafnia_less_silica_eV": -1.682, "slab_gap_eV": 3.76, "highest_filled_state_shares": {"O": 0.93, "Si": 0.02, "Hf": 0.0, "Dy": 0.04, "Ra": 0.01}, "lowest_empty_state_shares": {"O": 0.39, "Si": 0.0, "Hf": 0.61, "Dy": 0.0, "Ra": 0.0}, "threshold_shift_V": 1.135, "largest_force_left_eV_per_angstrom": 0.12, "dopants": {"Dy": {"effective_coordination_number": 4.5, "oxygen_bond_angstrom": 2.228, "share_of_its_oxygens_on_Si": 0.47, "share_of_its_oxygens_on_Hf": 0.4}, "Ra": {"effective_coordination_number": 6.32, "oxygen_bond_angstrom": 2.824, "share_of_its_oxygens_on_Si": 0.41, "share_of_its_oxygens_on_Hf": 0.5}}, "Si_O_Si_bridges": 44, "oxygens_on_one_Si": 8, "O_O_bonds": 0}, "structure_from_the_learned_potentials": {"cell_angstrom": [10.5, 10.5, 30.0], "elements": "O O Si Si O O O O O Si O O O Si Si Si O O Si O Si O O Si O Si O Si O O O O O O O Si Si O Si O Si Si Si O O O Si Si O Si O O O O Si O O Si O O O O O O Si O O O O O Si O Hf O O O O Hf Hf Hf O O O O O Hf O Hf O Hf O O O O Hf Hf O O Hf O O O Hf Hf Hf O O O O Hf O O Hf O O Hf Hf O O O O O O O O Hf O Hf O O O O Hf O O O Hf Hf O Hf O O Hf O Dy Ra O O O O Ra Dy Ra O O O O Dy Ra O Dy O", "tags": "010111000101001111101011001110110110000000100001010000011011101101010011221212221111212121112222121211121222112221121122122111121112122122211212111111111111111111", "positions_angstrom": [[4.548, 9.423, 6.416], [9.84, 3.382, 9.562], [1.286, 8.733, 9.025], [0.694, 2.529, 9.902], [4.779, 1.255, 13.452], [5.031, 9.115, 13.152], [8.358, 1.677, 8.586], [8.595, 7.397, 7.88], [8.01, 4.345, 7.692], [4.656, 6.193, 10.397], [7.079, 8.586, 5.927], [3.313, 0.471, 10.259], [4.397, 6.359, 8.803], [4.321, 5.8, 7.307], [4.646, 7.512, 13.016], [4.01, 10.312, 13.506], [9.115, 8.755, 10.142], [7.847, 5.148, 12.382], [7.609, 6.239, 11.195], [0.946, 1.65, 8.568], [9.39, 7.407, 9.294], [2.76, 8.645, 8.338], [5.889, 1.287, 9.796], [5.882, 2.302, 14.026], [8.089, 6.135, 5.7], [7.242, 4.876, 6.347], [7.774, 0.032, 11.487], [4.325, 1.676, 9.872], [3.462, 10.051, 14.988], [6.336, 0.711, 5.444], [4.459, 7.47, 11.39], [3.631, 5.183, 11.083], [6.229, 2.314, 7.484], [5.803, 6.437, 13.552], [2.47, 3.57, 12.973], [0.662, 1.818, 6.958], [0.393, 9.435, 6.351], [3.767, 2.085, 8.418], [6.037, 2.273, 5.886], [2.039, 2.406, 6.382], [8.977, 3.139, 8.155], [6.831, 1.205, 8.484], [2.011, 0.186, 11.146], [0.237, 0.528, 6.052], [6.647, 10.227, 7.863], [4.456, 2.57, 5.745], [3.451, 2.866, 7.001], [8.462, 9.087, 11.613], [1.895, 8.942, 5.909], [2.988, 3.768, 11.496], [9.952, 2.892, 6.873], [6.951, 3.549, 5.375], [3.434, 4.455, 7.283], [9.718, 8.455, 5.757], [8.378, 7.651, 6.292], [4.185, 2.738, 11.055], [1.814, 3.564, 10.344], [3.227, 8.516, 6.764], [0.746, 1.351, 11.154], [8.825, 6.149, 10.146], [2.573, 10.494, 12.662], [3.613, 6.975, 6.436], [7.417, 1.852, 13.836], [6.226, 5.8, 10.489], [6.135, 9.835, 6.366], [7.555, 7.729, 11.858], [0.512, 7.299, 9.202], [9.501, 9.39, 12.868], [0.296, 9.447, 7.964], [5.799, 5.492, 6.741], [6.779, 5.113, 13.598], [1.359, 9.379, 10.499], [1.453, 0.195, 23.096], [5.288, 8.949, 22.616], [8.98, 5.792, 19.23], [0.084, 0.199, 24.568], [0.938, 7.191, 20.942], [9.29, 1.944, 24.196], [1.452, 7.195, 23.094], [9.29, 8.943, 24.198], [6.271, 5.439, 18.836], [8.664, 8.514, 19.699], [1.003, 8.631, 18.859], [7.922, 7.304, 16.987], [5.333, 7.198, 24.574], [7.476, 7.158, 18.879], [8.145, 0.194, 24.624], [5.21, 5.453, 20.58], [2.565, 1.945, 22.812], [0.07, 5.29, 20.502], [3.438, 1.534, 19.305], [6.249, 8.894, 18.863], [0.085, 7.198, 24.569], [8.145, 3.695, 24.623], [4.037, 8.944, 24.2], [6.701, 7.195, 23.101], [8.384, 1.907, 19.382], [0.038, 5.451, 22.611], [1.768, 0.149, 18.793], [7.813, 1.945, 22.812], [1.189, 0.2, 20.934], [7.652, 0.323, 17.278], [7.788, 3.804, 19.195], [1.452, 3.695, 23.095], [5.051, 8.84, 20.475], [8.144, 7.194, 24.625], [5.333, 0.197, 24.573], [7.814, 5.446, 22.811], [3.287, 7.211, 17.311], [5.111, 2.159, 20.331], [7.815, 8.944, 22.812], [5.333, 3.697, 24.575], [4.037, 5.444, 24.201], [1.518, 5.4, 19.0], [1.252, 3.648, 20.943], [4.038, 1.944, 24.201], [7.889, 10.462, 19.32], [6.434, 7.193, 20.92], [0.038, 8.949, 22.612], [5.287, 5.45, 22.617], [3.91, 6.998, 20.415], [0.084, 3.696, 24.567], [2.892, 3.696, 24.623], [9.248, 3.733, 20.656], [0.897, 2.098, 18.816], [10.123, 1.812, 20.497], [6.454, 3.759, 20.978], [6.702, 0.194, 23.101], [6.079, 0.251, 20.669], [3.436, 9.335, 19.417], [7.602, 4.998, 14.978], [2.893, 0.195, 24.623], [2.408, 7.285, 19.077], [0.038, 1.95, 22.61], [2.566, 8.945, 22.808], [1.82, 10.266, 16.894], [9.289, 5.445, 24.197], [6.701, 3.695, 23.101], [5.286, 1.95, 22.617], [2.365, 3.43, 18.997], [10.061, 0.049, 18.922], [2.892, 7.195, 24.622], [10.364, 9.101, 20.552], [2.565, 5.445, 22.81], [9.205, 5.772, 16.308], [4.933, 0.215, 17.072], [9.825, 1.428, 14.942], [5.757, 2.368, 15.66], [8.987, 0.157, 21.124], [0.35, 7.117, 15.828], [1.881, 2.19, 15.026], [2.299, 8.112, 15.61], [4.822, 5.04, 16.346], [8.574, 3.861, 17.324], [3.951, 3.947, 20.211], [2.904, 3.531, 17.123], [5.718, 3.847, 13.497], [9.146, 1.036, 12.746], [9.676, 9.47, 16.228], [6.052, 2.566, 18.691], [8.054, 2.162, 16.054], [3.412, 7.219, 14.012]]}, "structure_after_r2SCAN": {"cell_angstrom": [10.5, 10.5, 30.0], "elements": "O O Si Si O O O O O Si O O O Si Si Si O O Si O Si O O Si O Si O Si O O O O O O O Si Si O Si O Si Si Si O O O Si Si O Si O O O O Si O O Si O O O O O O Si O O O O O Si O Hf O O O O Hf Hf Hf O O O O O Hf O Hf O Hf O O O O Hf Hf O O Hf O O O Hf Hf Hf O O O O Hf O O Hf O O Hf Hf O O O O O O O O Hf O Hf O O O O Hf O O O Hf Hf O Hf O O Hf O Dy Ra O O O O Ra Dy Ra O O O O Dy Ra O Dy O", "tags": "010111000101001111101011001110110110000000100001010000011011101101010011221212221111212121112222121211121222112221121122122111121112122122211212111111111111111111", "positions_angstrom": [[4.548, 9.423, 6.416], [9.831, 3.411, 9.55], [1.286, 8.733, 9.025], [0.694, 2.57, 9.871], [4.503, 1.44, 13.274], [4.91, 9.305, 13.095], [8.358, 1.677, 8.586], [8.595, 7.397, 7.88], [8.01, 4.345, 7.692], [4.587, 6.308, 10.41], [7.079, 8.586, 5.927], [3.285, 0.663, 10.411], [4.397, 6.359, 8.803], [4.321, 5.8, 7.307], [4.536, 7.701, 12.984], [3.843, 10.462, 13.468], [9.15, 8.795, 10.131], [7.777, 5.317, 12.435], [7.548, 6.36, 11.208], [0.946, 1.65, 8.568], [9.386, 7.43, 9.301], [2.76, 8.645, 8.338], [5.87, 1.316, 9.782], [5.596, 2.521, 13.813], [8.089, 6.135, 5.7], [7.242, 4.876, 6.347], [7.694, 0.128, 11.258], [4.334, 1.781, 9.886], [3.336, 10.216, 14.956], [6.336, 0.711, 5.444], [4.39, 7.621, 11.352], [3.48, 5.377, 11.09], [6.229, 2.314, 7.484], [5.719, 6.66, 13.533], [2.43, 3.592, 12.852], [0.662, 1.818, 6.958], [0.393, 9.435, 6.351], [3.767, 2.085, 8.418], [6.037, 2.273, 5.886], [2.039, 2.406, 6.382], [8.977, 3.139, 8.155], [6.831, 1.205, 8.484], [1.927, 0.27, 11.153], [0.237, 0.528, 6.052], [6.647, 10.227, 7.863], [4.456, 2.57, 5.745], [3.451, 2.866, 7.001], [8.401, 9.224, 11.528], [1.895, 8.942, 5.909], [2.977, 3.882, 11.409], [9.952, 2.892, 6.873], [6.951, 3.549, 5.375], [3.434, 4.455, 7.283], [9.718, 8.455, 5.757], [8.378, 7.651, 6.292], [4.277, 3.003, 10.913], [1.839, 3.596, 10.239], [3.227, 8.516, 6.764], [0.675, 1.424, 11.121], [8.766, 6.206, 10.166], [2.367, 10.499, 12.685], [3.613, 6.975, 6.436], [7.114, 2.06, 13.547], [6.149, 5.894, 10.554], [6.135, 9.835, 6.366], [7.5, 7.874, 11.806], [0.512, 7.299, 9.202], [9.327, 9.636, 12.833], [0.296, 9.447, 7.964], [5.799, 5.492, 6.741], [6.621, 5.277, 13.571], [1.368, 9.446, 10.458], [0.975, 0.453, 22.89], [4.81, 9.207, 22.41], [8.581, 6.048, 18.946], [-0.394, 0.457, 24.362], [0.487, 7.44, 20.753], [8.812, 2.203, 23.99], [0.974, 7.453, 22.888], [8.812, 9.202, 23.992], [5.857, 5.687, 18.623], [8.238, 8.744, 19.489], [0.58, 8.892, 18.677], [7.546, 7.509, 16.776], [4.855, 7.456, 24.368], [7.043, 7.415, 18.644], [7.666, 0.453, 24.418], [4.779, 5.706, 20.359], [2.086, 2.203, 22.606], [-0.366, 5.544, 20.282], [2.998, 1.794, 19.126], [5.822, 9.136, 18.63], [-0.393, 7.456, 24.363], [7.666, 3.954, 24.417], [3.559, 9.202, 23.994], [6.223, 7.453, 22.895], [7.888, 2.142, 19.302], [-0.441, 5.709, 22.405], [1.316, 0.385, 18.558], [7.334, 2.204, 22.606], [0.755, 0.451, 20.737], [7.317, 0.626, 17.071], [7.359, 4.038, 18.991], [0.974, 3.953, 22.889], [4.624, 9.101, 20.241], [7.666, 7.452, 24.419], [4.855, 0.455, 24.367], [7.335, 5.704, 22.605], [2.884, 7.416, 17.147], [4.665, 2.425, 20.131], [7.337, 9.203, 22.606], [4.855, 3.955, 24.369], [3.558, 5.703, 23.995], [1.057, 5.65, 18.784], [0.8, 3.918, 20.759], [3.559, 2.202, 23.995], [7.501, 10.702, 19.052], [5.998, 7.445, 20.718], [-0.44, 9.208, 22.406], [4.808, 5.708, 22.411], [3.479, 7.248, 20.197], [-0.394, 3.955, 24.361], [2.414, 3.954, 24.417], [8.81, 4.009, 20.45], [0.463, 2.348, 18.636], [9.677, 2.059, 20.296], [6.008, 4.024, 20.794], [6.224, 0.452, 22.895], [5.615, 0.498, 20.466], [3.001, 9.588, 19.219], [7.364, 5.05, 14.983], [2.414, 0.453, 24.417], [1.974, 7.534, 18.874], [-0.441, 2.208, 22.404], [2.088, 9.204, 22.602], [1.404, 10.477, 16.661], [8.811, 5.703, 23.991], [6.223, 3.954, 22.895], [4.808, 2.209, 22.411], [1.941, 3.676, 18.783], [9.624, 0.307, 18.735], [2.413, 7.453, 24.416], [9.92, 9.35, 20.347], [2.087, 5.704, 22.604], [8.943, 5.97, 16.358], [4.559, 0.613, 17.022], [9.48, 1.67, 14.691], [5.476, 2.597, 15.433], [8.566, 0.384, 20.928], [0.041, 7.315, 15.713], [1.592, 2.256, 14.888], [1.982, 8.366, 15.465], [4.42, 5.302, 16.048], [8.326, 3.982, 17.245], [3.508, 4.214, 20.015], [2.505, 3.772, 16.947], [5.494, 4.095, 13.323], [8.899, 1.298, 12.562], [9.18, 9.614, 15.756], [5.614, 2.844, 18.507], [7.752, 2.441, 15.813], [3.304, 7.41, 13.988]]}, "notes_on_the_results": {"known_limit": "Where our DFT code holds a lanthanide's 4f shell in the core, it uses pslibrary's PAW files with an added f projector. That projector was set by agreement with VASP, so a repeat in VASP isn't wholly independent. "}, "run_times": ["melt and quench of 2 cells with the learned potential PET-MAD, 64 runs (162 atoms): 3,016 to 5,166 s each on 4 vCPUs (AMD EPYC, Intel Xeon).", "r²SCAN relaxation in our DFT code, 126 runs (162 atoms): 286 to 3,027 s each on 16 vCPUs (AMD EPYC, Intel Xeon).", "HSE06 single point in our DFT code, 4 runs (162 atoms): 567 to 840 s each on 16 vCPUs (AMD EPYC)."]}